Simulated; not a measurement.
{"formula": "NbIrSe4", "space_group": "Pmn2_1", "property": "band gap", "method": {"name": "HSE06, without phonons or spin–orbit coupling, but for the values that name the coupling", "program": "dft", "known_error": "In our tests on nine compounds of Pd, Pt or Ir without moments, none an oxide, fluoride or chloride, HSE06 missed the measured gap by 0.3 eV on average, either way."}, "notes": ["In our tests on eight semiconductors of Ru or Ir, HSE06's gaps were 0.3 eV wider than measured on average, and r²SCAN's were the nearer in six.", "HSE06's band edges were sought on its k-mesh, at points where the ground state's bands lie at or near their edges, and where its own levels pointed to a narrower gap. So a place that symmetry doesn't fix is usually taken from those bands, and is only rough.", "The change that spin–orbit coupling makes to the gap is from HSE06 made self-consistent with it.", "Coordinates of k are in the reciprocal axes of the conventional cell.", "The remaining notes are on the crystal's structure and ground state.", "The ground state's band edges weren't searched for again with spin–orbit coupling, so its gap with that may be too wide. The ground state's two gaps alone don't show whether spin–orbit coupling has inverted the bands."], "structure": {"cell": {"a": 3.604, "b": 11.713, "c": 12.421}, "sites": [["Ir", "2a", 0, 0.0339, 0], ["Ir", "2a", 0, 0.2488, 0.4941], ["Nb", "2a", 0, 0.551, 1.003], ["Nb", "2a", 0, 0.7647, 0.4936], ["Se", "2a", 0, 0.0619, 0.3939], ["Se", "2a", 0, 0.1824, 0.8548], ["Se", "2a", 0, 0.3468, 0.1094], ["Se", "2a", 0, 0.3952, 0.6417], ["Se", "2a", 0, 0.5607, 0.3888], ["Se", "2a", 0, 0.6966, 0.8603], ["Se", "2a", 0, 0.8472, 0.0996], ["Se", "2a", 0, 0.9131, 0.634]], "relaxed_in": "r²SCAN+rVV10", "starting_structure": "a guess, made by putting other elements into another crystal's structure, and relaxing or resizing it with learned potentials"}, "values": {"band_gap_eV": 0.53, "gap_type": "indirect", "valence_top_at": "near k = (0.06, 0.5, 0)", "conduction_bottom_at": "Γ", "least_direct_gap_eV": 0.56, "least_direct_gap_at": "Γ", "band_gap_with_spin_orbit_eV": 0.44, "gap_type_with_spin_orbit": "direct, or nearly so", "least_direct_gap_with_spin_orbit_eV": 0.44}, "ground_state": {"method": "r²SCAN+rVV10", "program": "dft", "energy_above_hull_meV_per_atom": 0, "band_gap_eV": 0.17, "band_gap_with_spin_orbit_eV": 0.13, "magnetic_order": "none"}, "notes_on_the_results": {"notes": ["At their nearest, the two edges' k-points lie 0.29 Å⁻¹ apart."]}, "run_times": {"this_property": ["HSE06 single point with band energies, 5 runs (24 atoms): from 45 s (24 k-points, bands at 4 k-points) to 1.7 min (32 k-points, bands at 4 k-points) on 32 vCPUs (AMD EPYC), summing to 6.0 min.", "HSE06 single point with band energies, 4 runs (24 atoms, 10 k-points): from 48 s (bands at 4 k-points) to 92 s (bands at 6 k-points) on 16 vCPUs (AMD EPYC), summing to 5.1 min.", "HSE06 single point, 2 runs (24 atoms): 31 s (24 k-points) and 60 s (32 k-points) on 32 vCPUs (AMD EPYC).", "HSE06 single point (24 atoms, 10 k-points): 24 s on 16 vCPUs (AMD EPYC).", "HSE06+SOC single point with band energies, 4 runs (24 atoms, 24 k-points): from 10 min (bands at 2 k-points) to 19 min (bands at 8 k-points) on 32 vCPUs (AMD EPYC), summing to 58 min.", "Together these used 36 vCPU-hours."]}}